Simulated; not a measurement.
{"step": "CCH2CH2C* → CCH2CHC* + H*", "face": "Ru(0001)", "about": "Part of a network of reactions for the thermal atomic layer deposition of Ru on itself. The slab was cut from the crystal at rev-vdW-DF2's lattice (a = 2.711, c = 4.276 Å), and is 6.4 Å thick, with its lowest 50% of atoms held. In rev-vdW-DF2's tests of this slab with Cl, CO and an adatom, a finer k-mesh than the energies' moved an energy of adsorption by up to 0.01 eV (0.5%), a wider cell (where the site was the same) by 0.01 eV (0.6%), and more held layers by 0.07 eV (3.3%), where the percentages are of those energies' mean size.", "method": "Plane-wave PAW DFT in our DFT code. rev-vdW-DF2 made the structures and vibrations, from starts that learned potentials proposed, and r²SCAN+rVV10, optB88-vdW and RPBE are single points on those structures. optB88-vdW is close kin to rev-vdW-DF2, so their agreement shows little, and RPBE has no dispersion, so it binds large fragments too weakly. A star marks what is adsorbed. Each fragment is alone in its cell on a clean face, where a film that grows is crowded and rough. Energies are electronic, with no zero-point energy unless they say so. The slab is Ru64, with its lowest 32 atoms held, in a cell of 1.02 nm² by 22.5 Å, with a dipole correction. Its k-mesh is 2×2 shifted for structures and 3×3 shifted for energies, which are extrapolated from a Gaussian smearing of 0.2 eV. Each energy had a search for lower electronic states. rev-vdW-DF2's also tested for a magnet, and the other methods have spin only where it found one. Wavenumbers are with the slab held still, so by the reduced mass the stretch of a bond to one of its atoms is too low, by up to about half where that atom is much the lighter. Reactants and products are each at their lowest found, and apart, from runs that aren't among those timed here. Atoms count as bonded within 1.22 times the sum of their covalent radii plus 0.1 Å, and hollows of different stacking aren't told apart.", "search": "The learned potential PET-MAD began 18 scans and 40 guesses with the bonds half made, and refined the lowest, which it also tried at 24 other places. Another learned potential climbed from 32 copies of the lowest tops. DFT tried 2 of the lowest paths, and a lower one may exist. Moves between sites and conformers are taken to be faster than the step. One calculator jumped between all these structures, which is the likely cause of any warning on its trajectory's energy.", "known_errors": ["Against 15 barriers of small molecules on Ru, Rh, Ir and NiAl, derived from measurements (three are those of functionals that match molecular beams, one of them RPBE), the mean absolute error was 0.41 eV (46% of the mean size) in rev-vdW-DF2, 0.50 (55%) in r²SCAN+rVV10, 0.35 (39%) in optB88-vdW and 0.16 (18%) in RPBE. On average rev-vdW-DF2 put the 7 from the gas 0.56 eV (77%) too low, the 5 splittings on the surface 0.29 eV (31%) too low and the 3 recombinations 0.28 eV (22%) too high. In rev-vdW-DF2, 29 differences between them of over 0.2 eV (0.87 on average) were 58% off, and 86% had the right sign. So rev-vdW-DF2 missed our pass mark (0.2 eV and 25%, with differences under 50% off and 85% right in sign). RPBE met it. Trends between faces are barely tested. No measured case had a halogen, a precursor or a large ligand, or was on Mo or a silicide.", "A random 162 steps were searched again on PET-MAD alone, about three times as hard and from another seed. In rev-vdW-DF2 its top was over 0.1 eV lower (about 14% of a typical barrier) in 24, and that much higher in 11. Only 10 of the lower ones were converged saddles that lead to the products, and those were at most 0.5 eV lower.", "As a test of the program alone, VASP made r²SCAN+rVV10 single points on the same structures for 1099 steps of smaller fragments without spin. Its barriers differed from our DFT code's by a mean 0.004 eV (0.6% of their mean size), and by at most 0.03."], "outcome": "The top is a saddle that was converged on DFT's forces, with a negative curvature along its mode. DFT relaxations from its two sides gave the structures before and after it. Those could stop at 0.05 eV/Å, so either may be a shelf and no true minimum.", "top_above_the_reactants_eV": {"rev-vdW-DF2": 0.5, "r²SCAN+rVV10": 0.45, "optB88-vdW": 0.59, "RPBE": 0.67, "range": "0.22 eV, 40% of their mean size (0.14 eV without RPBE)"}, "reaction_energy_eV": {"rev-vdW-DF2": -0.21, "r²SCAN+rVV10": -0.31, "optB88-vdW": -0.11, "RPBE": -0.03, "range": "0.28 eV, 170% of their mean size (0.20 eV without RPBE)", "signs": "too near zero to tell"}, "rates": {"about": "By transition-state theory, at kT/h over the highest in free energy of the top and the two sides, with no tunnelling, diffusion or count of equivalent paths. Where two fragments meet, a constant is per site, and is to be multiplied by both coverages. The adsorbate's atoms vibrate harmonically on a rigid slab, with imaginary modes and those under 50 cm⁻¹ raised to that, which understates the entropy of what is loosely bound.", "°C": [200, 300, 400], "forward": {"rev-vdW-DF2_zero_point_change_to_the_top_eV": -0.15, "rev-vdW-DF2_prefactor_over_the_top_at_300_°C_per_s": "3.3e+12", "log10_rate_constant_per_s": {"rev-vdW-DF2": [8.7, 9.5, 10.0], "r²SCAN+rVV10": [9.3, 9.9, 10.3], "optB88-vdW": [7.7, 8.6, 9.3], "RPBE": [6.9, 8.0, 8.7], "range": [2.4, 1.9, 1.6], "range_without_RPBE": [1.6, 1.3, 1.0]}}, "backward": {"rev-vdW-DF2_zero_point_change_to_the_top_eV": -0.02, "rev-vdW-DF2_prefactor_over_the_top_at_300_°C_per_s": "9.8e+12", "log10_rate_constant_per_s": {"rev-vdW-DF2": [5.6, 7.0, 7.9], "r²SCAN+rVV10": [5.0, 6.5, 7.5], "optB88-vdW": [5.6, 6.9, 7.9], "RPBE": [5.7, 7.0, 7.9], "range": [0.7, 0.5, 0.4], "range_without_RPBE": [0.6, 0.5, 0.4]}}}, "in_rev-vdW-DF2": {"apart": {"CCH2CH2C*": "C to 3 Ru (×2)", "CCH2CHC*": "C to 3 Ru (×2); C to 1 Ru", "H*": "H to 3 Ru"}, "along_the_path": {"before": {"eV_against_the_top_on_the_structures_mesh": -0.5, "parting_C2–H3_Å": 1.1, "bonded": "C to 3 Ru (×2)"}, "top": {"eV_against_the_top_on_the_structures_mesh": 0.0, "parting_C2–H3_Å": 1.64, "bonded": "C to 3 Ru (×2); C to 1 Ru; H to 1 Ru"}, "after": {"eV_against_the_top_on_the_structures_mesh": -0.51, "parting_C2–H3_Å": 2.8, "bonded": "C to 3 Ru (×2); C to 1 Ru; H to 3 Ru"}}, "at_the_top": {"bonds_to_the_slab_Å": {"C1–Ru(s)": [1.99, 2.01, 2.09], "C2–Ru(s)": [2.37], "H3–Ru(s)": [1.7], "C8–Ru(s)": [2.02, 2.02, 2.06]}, "own_bonds_Å": {"C1–C2": 1.43, "C2–H4": 1.1, "C2–C5": 1.54, "C5–H6": 1.1, "C5–H7": 1.11, "C5–C8": 1.52}, "bader_charge_e": -0.92, "bader_charges_e": {"C1": -0.49, "C2": -0.04, "H3": -0.07, "H4": 0.07, "C5": 0.05, "H6": 0.03, "H7": 0.04, "C8": -0.51}, "work_function_eV": {"clean": 5.3, "with_it": 4.67}, "d_band_centre_of_the_bonded_atoms_when_clean_eV": -1.46, "largest_move_of_a_slab_atom_Å": 0.17, "wavenumbers_cm-1": "836i 177 242 292 395 416 445 468 517 538 700 861 881 957 1005 1088 1138 1180 1297 1389 1719 2894 2944 3016", "structure_Å": "C1 0.00 0.00 1.31; C2 -0.52 -0.87 2.31; H3 -1.79 -1.66 1.63; H4 -1.12 -0.49 3.14; C5 0.44 -2.05 2.60; H6 -0.09 -2.91 3.05; H7 1.18 -1.70 3.35; C8 1.12 -2.39 1.29; Ru(s) -1.50 -0.89 0.15; Ru(s) -0.10 1.57 0.10; Ru(s) 1.32 -0.82 0.03; Ru(s) -0.17 -3.28 0.03; Ru(s) 2.62 -3.20 0.13"}}, "run_times": ["a search for a fragment's poses with the learned potential PET-MAD (72 atoms): 696 s on 16 vCPUs (Intel Xeon).", "a search for a step's saddles with the learned potential PET-MAD (72 atoms): 264 s on 16 vCPUs (AMD EPYC).", "rev-vdW-DF2 search for a saddle and its ends in our DFT code, with the learned potential PET-MAD choosing the steps (72 atoms): 366 s on 16 vCPUs (AMD EPYC).", "rev-vdW-DF2 relaxation of a slab in our DFT code (64 atoms): 29 s on 16 vCPUs (AMD EPYC).", "rev-vdW-DF2 single point on a slab in our DFT code, with a search for lower electronic states, 3 runs (64 to 72 atoms): 16 to 404 s each on 16 vCPUs (AMD EPYC, Intel Xeon).", "r²SCAN+rVV10 single point on a slab in our DFT code, with a search for lower electronic states, 2 runs (64 to 72 atoms): 122 to 130 s each on 16 vCPUs (AMD EPYC).", "optB88-vdW single point on a slab in our DFT code, with a search for lower electronic states, 2 runs (64 to 72 atoms): 32 to 157 s each on 16 vCPUs (AMD EPYC, Intel Xeon).", "RPBE single point on a slab in our DFT code, with a search for lower electronic states, 2 runs (64 to 72 atoms): 24 to 152 s each on 16 vCPUs (AMD EPYC, Intel Xeon).", "searches for saddles and their ends with a learned potential, and not DFT (72 atoms): 5 s on one shared H100.", "rev-vdW-DF2 force constants of an adsorbate by finite differences in our DFT code, 2 runs (72 atoms): 329 to 463 s each on 16 vCPUs (AMD EPYC)."]}